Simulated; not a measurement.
{"formula": "CaC4O4", "space_group": "I4_1/amd", "property": "Bader charges", "method": {"name": "r²SCAN, with Bader's analysis of the density", "program": "our DFT code", "known_error": "In our tests on over 100 crystals, our DFT code's and VASP's mean charges of an element differed by 0.01 e in the median, and by about 0.3 e at most, in perchlorates, where our DFT code's match a calculation with all the electrons."}, "notes": ["Sites are numbered by element in the order of the structure's list, and are given only where an element's atoms differ by 0.05 e or more.", "A Bader charge is not an oxidation state: in a salt it's usually smaller, and in an alloy it also counts how the atoms share the space.", "Our own script averages the atoms' charges, and gives any maximum of the density on a bond between two like atoms of a non-metal or metalloid to those atoms.", "The remaining notes are on the crystal's structure and ground state.", "The gap in r²SCAN is typically 20 to 30% too narrow, by our tests."], "values": {"mean_charges_e": {"Ca": 1.7, "C": 0.86, "O": -1.29}, "charges_of_unlike_sites_e": {"C1": 1.87, "C2": -0.14}, "mean_basin_volumes_Å3": {"Ca": 12.5, "C": 9.0, "O": 17.5}}, "structure": {"origin_choice": 2, "cell": {"a": 6.9, "c": 10.211}, "sites": [["Ca", "4a", 0, 0.75, 0.125], ["C", "8e", 0, 0.25, 0.1749], ["C", "8e", 0, 0.25, 0.3159], ["O", "16h", 0, 0.0901, 0.1162]], "relaxed_in": "r²SCAN", "starting_structure": "a calculated one from the Materials Project"}, "ground_state": {"method": "r²SCAN", "program": "our DFT code", "energy_above_hull_meV_per_atom": 352, "magnetic_order": "none"}, "notes_on_the_results": {"notes": ["The basins leave out 3% of the cell, where the density is under 0.001 electrons per bohr³."]}, "run_times": {"this_property": ["Our DFT code, r²SCAN single point with Bader charges (18 atoms, 200 k-points): 39 s on 4 vCPUs (AMD EPYC)."]}}